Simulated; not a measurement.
{"formula": "FeZn3", "space_group": "Pm-3m", "property": "orbital make-up of the electronic states", "method": {"name": "r²SCAN, with Löwdin's projections of the states", "program": "our DFT code", "known_error": "In our tests on 61 crystals, our DFT code and VASP agreed within 0.05 eV on a centre and 1 point on a share nine times in ten, but another choice of orbitals often changes a share by 10 to 60% of itself, and typically moves a centre by 0.1 eV, or by 0.3 for an early metal's d and 0.7 for a metal's p."}, "notes": ["Our DFT code projects the states on free atoms' orbitals, made orthogonal by Löwdin's method, and our own script averages over energy, so counts and shares are approximate.", "A shell's centre is the mean energy of the middle 80% of its filled states, over all its element's atoms, and its marks are the means around their 10% and 90% points. Its count includes its share of the bonds, so a formally empty shell has one too.", "In our tests against measurement (in arXiv:1505.05245 and arXiv:2007.11150), r²SCAN put the d states of Zn and Cd 1.6 to 3.2 eV too high.", "Energies are from the Fermi level, and states are counted down to −12 eV, or −17 for Zn 3d. A shell may have gaps between its marks, so its centre is a mean and needn't be a level. Weight in a distant band can pull a mark far out, and the centre too.", "Densities of states are of both spins, and are converged to about 5%, except beside narrow peaks and in dips. Those at the Fermi level are averaged over about 0.1 eV, so beside a steep edge they take in its tail.", "The rest of the states lies in shells that aren't named, such as most elements' outer s, or in no orbital, as between the atoms. Most metals' empty p shells aren't projected on, so their neighbours' counts and shares take in part of that weight.", "The remaining notes are on the crystal's structure and ground state.", "r²SCAN puts the magnetic metals Cr, Fe and Co too low in energy beside many of their compounds, so one that has been made can seem unstable, most of all where that element is among its competing phases.", "r²SCAN can give a metal moments that are too large, or that the real one lacks, and can choose the wrong order."], "caution": "The crystal's structure or ground state is in some doubt; see the notes after the results.", "structure": {"cell": {"a": 3.734}, "sites": [["Fe", "1a", 0, 0, 0], ["Zn", "3c", 0, 0.5, 0.5]], "relaxed_in": "r²SCAN", "starting_structure": "a calculated one from the Open Quantum Materials Database"}, "values": {"filled_shells": {"Fe 3d": {"electrons_per_atom": 7.1, "centre_eV": -2.34, "lower_mark_eV": -4.1, "upper_mark_eV": -0.5}, "Zn 3d": {"electrons_per_atom": 10.0, "centre_eV": -7.7, "lower_mark_eV": -8.3, "upper_mark_eV": -7.1}}, "states_at_the_fermi_level_per_eV_per_atom": 0.35, "mean_states_per_eV_per_atom_in_ranges_from_the_fermi_level": {"−1.5 to 0 eV": 0.56, "−0.3 to 0 eV": 0.42, "0 to 0.3 eV": 0.3, "0 to 1.5 eV": 0.35}, "shares_at_the_fermi_level_percent": {"Fe 3d": 62, "Zn 3d": 2, "the rest": 36}, "states_at_the_fermi_level_per_eV_per_atom_of_its_element": {"Fe 3d": 0.86, "Zn 3d": 0.009}}, "ground_state": {"method": "r²SCAN", "program": "our DFT code", "energy_above_hull_meV_per_atom": 2, "magnetic_order": "ferromagnetic"}, "notes_on_the_results": {"notes": ["Within 1.5 eV of the Fermi level the density of states, per eV and atom and averaged over about 0.1 eV, is highest (0.89) at the upper end of that range. Within 1.5 eV of the Fermi level it is lowest (0.17) at +0.40 eV.", "The remaining notes are on the crystal's structure and ground state.", "Learned potentials relaxed some other structures of this formula and put them higher, and DFT didn't calculate them, so one may still be lower."]}, "run_times": {"this_property": ["Our DFT code, r²SCAN single point with density of states, 2 runs (4 atoms, 18×18×18 k-mesh for the density of states, spin-polarised): 17 s (10×10×10 k-mesh) and 29 s (14×14×14 k-mesh) on 4 vCPUs (AMD EPYC)."]}}